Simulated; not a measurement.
{"material": "Ca₀.₅Pb₀.₅TiO₃/KTa₀.₂₅Sb₀.₇₅O₃ on KTa₀.₂₅Sb₀.₇₅O₃(001)", "family": "junctions of perovskite oxides", "design": {"substrate": "KTa0.25Sb0.75O3", "face": "001", "first": "Ca0.5Pb0.5TiO3", "second": "KTa0.25Sb0.75O3"}, "junction": "Ca₀.₅Pb₀.₅TiO₃/KTa₀.₂₅Sb₀.₇₅O₃ on KTa₀.₂₅Sb₀.₇₅O₃(001)", "structure": "perovskite", "substrate": "KTa₀.₂₅Sb₀.₇₅O₃", "face": "(001)", "method": {"program": "dft", "version": "0.2.0 for most permittivities and relaxations of superlattices", "settings": "PAW at 520 eV. Each layer is relaxed in r²SCAN as a strained bulk crystal. Its band edges are those of a dielectric-dependent hybrid, which is PBE0 with its share of exact exchange set once to the inverse of the layer's electronic permittivity in r²SCAN. r²SCAN adds the shifts from a finer k-mesh and from spin–orbit coupling. The potentials at the atoms of an r²SCAN superlattice line up the two layers, whose middles are held while the interfaces relax, and the barriers are the mean of its two interfaces'."}, "check_against_measurements": {"summary": "The barrier for holes was compared with five measured junctions (Schafranek et al., 2011; Treske et al., 2015; Baniecki et al., 2017; Kim et al., 2019; Hoffmann et al., 2026), which are too few for a verdict. Two of the five are photoemission values that their authors think 0.3 and 0.4 eV too small, and two more junctions were left out since laboratories disagree. Its mean error was 0.58 eV in a value, more than the measured values' mean size of 0.34 eV, and 0.43 eV in a change between two junctions, which beats predicting no change (0.73 eV) only through one of the five. Two barriers calculated as 1.1 eV were measured as 0.16 and 0.30 eV, and one calculated as −0.54 eV as 0.15 eV. HSE06, which hadn't been chosen beforehand, did better on the same five, with 0.37 eV in a value and 0.16 eV in a change. The barrier for electrons did worse than predicting no change, with a mean error of 1.2 eV on six junctions, whose values were derived from valence offsets and gaps, or from tunnelling fits that their authors call underestimates (Kim et al., 2017 and 2019; Cho et al., 2021). Alloys and the gaps are unchecked.", "properties": {"barrier for holes": {"bar": "missed, with too few cases, an error in a change of 0.43 eV, against a bar of 0.35 and 0.73 for predicting no change, and an error in a value of 0.58 eV, against a bar of 0.17", "least_change_taken_as_resolved": "0.75 eV"}}, "failed": {"barrier for electrons": "an error in a change of 0.83 eV, against a bar of 0.13 and 0.27 for predicting no change"}}, "warnings": "An alloy is one small ordered cell, the interfaces are undoped, and the atoms don't vibrate. Whether a layer could be grown, or would relax its strain, separate or take another structure, is untested. Each bulk layer keeps a centre of inversion, so a ferroelectric is calculated unpolarised. The superlattice's free planes can polarise. In five junctions with a titanate, barring their moves in the plane changed the r²SCAN line-up by up to 0.05 eV. Relaxed in the DFT code's r²SCAN, eleven alloys' lattice constants lay from 0.1% below to 0.8% above the interpolated ones, so an alloy's strains can be out by that much. Two B cations in equal amounts are in rock-salt order, whose gap may be far from a random alloy's. The layers share an AO plane at one interface and a BO₂ plane at the other, and the barriers are the mean of the two. Those planes leave no charge even where the cations' valences differ, so any electron gas is left out.", "definitions": "The barrier for electrons is the second layer's conduction edge less the first's, and that for holes is the first's valence edge less the second's. Of the four methods, the last is the result, and the only one that the check against measurements speaks of. The substrate only sets the lattice in the plane. Strain is positive under tension, against a lattice that in an alloy is interpolated linearly between calculated ones.", "barriers_from_the_first_layer_into_the_second_eV": {"r²SCAN": {"electrons": -1.015, "holes": 0.934}, "HSE06": {"electrons": -1.311, "holes": 1.409}, "dielectric-dependent hybrid": {"electrons": -1.018, "holes": 1.776}, "that hybrid with spin–orbit coupling": {"electrons": -0.991, "holes": 1.787}}, "calculated_alignment": "staggered (type II)", "layers": [{"material": "Ca₀.₅Pb₀.₅TiO₃", "is_an_ordered_model_of_an_alloy": true, "strains_along_the_cell_vectors_in_the_plane_percent": [2.43, 2.43], "principal_strains_in_the_plane_percent": [2.43, 2.43], "strain_along_the_growth_percent": -1.67, "mean_bonds_A": {"Ti–O": 1.982}, "mean_B_O_B_angles_degrees": {"in the plane": 164.8, "across the plane": 159.6}, "electronic_permittivity_r2scan": 6.61, "share_of_exact_exchange": 0.151, "orbitals_of_the_edges_r2scan": {"valence": {"O 2p": 0.725, "Pb 6s": 0.265, "Pb 6p": 0.008}, "conduction": {"Ti 3d": 0.995}}, "gap_eV": {"r²SCAN": 1.584, "HSE06": 2.394, "dielectric-dependent hybrid": 2.364, "that hybrid with spin–orbit coupling": 2.334}, "structure_before_relaxing_A": {"symbols": ["O", "O", "O", "O", "O", "O", "O", "O", "O", "O", "O", "O", "Ti", "Ti", "Ti", "Ti", "Ca", "Pb", "Ca", "Pb"], "cell": [[5.616, 0.0, 0.0], [0.0, 5.616, 0.0], [0.0, 0.0, 7.643293]], "positions": [[1.2636, 1.5444, -0.191086], [4.0716, 1.2636, 0.191086], [1.5444, 4.3524, -0.191086], [4.3524, 4.0716, 0.191086], [0.280795, 0.0, 1.910823], [2.527205, 2.808, 1.910823], [1.2636, 1.5444, 4.012732], [4.0716, 1.2636, 3.630561], [1.5444, 4.3524, 4.012732], [4.3524, 4.0716, 3.630561], [-0.280795, 0.0, 5.732469], [3.088795, 2.808, 5.732469], [0.0, 0.0, 0.0], [2.808, 2.808, 0.0], [0.0, 0.0, 3.821646], [2.808, 2.808, 3.821646], [2.808, 0.0, 1.910823], [0.0, 2.808, 1.910823], [2.808, 0.0, 5.732469], [0.0, 2.808, 5.732469]]}, "structure_after_relaxing_A": {"symbols": ["O", "O", "O", "O", "O", "O", "O", "O", "O", "O", "O", "O", "Ti", "Ti", "Ti", "Ti", "Ca", "Pb", "Ca", "Pb"], "cell": [[5.616, 0.0, 0.0], [0.0, 5.616, 0.0], [0.0, 0.0, 7.624891]], "positions": [[1.364144, 1.443305, 7.427101], [4.108186, 1.298995, 0.288588], [1.507814, 4.317005, 7.336303], [4.251856, 4.172695, 0.19779], [0.373814, -0.045887, 1.906223], [2.527236, 2.938703, 1.906223], [1.364144, 1.443305, 4.010235], [4.108186, 1.298995, 3.523858], [1.507814, 4.317005, 4.101033], [4.251856, 4.172695, 3.614656], [5.242186, 0.045887, 5.718668], [3.088764, 2.677297, 5.718668], [-0.0, -0.0, 0.0], [2.808, 2.808, 0.0], [-0.0, -0.0, 3.812445], [2.808, 2.808, 3.812445], [2.819976, -0.117841, 1.906223], [-0.075562, 2.752743, 1.906223], [2.796024, 0.117841, 5.718668], [0.075562, 2.863257, 5.718668]]}}, {"material": "KTa₀.₂₅Sb₀.₇₅O₃", "is_an_ordered_model_of_an_alloy": true, "strains_along_the_cell_vectors_in_the_plane_percent": [0.0, 0.0], "principal_strains_in_the_plane_percent": [0.0, 0.0], "strain_along_the_growth_percent": -0.14, "mean_bonds_A": {"Ta–O": 1.986, "Sb–O": 1.984}, "mean_B_O_B_angles_degrees": {"in the plane": 180.0, "across the plane": 180.0}, "electronic_permittivity_r2scan": 4.19, "share_of_exact_exchange": 0.239, "orbitals_of_the_edges_r2scan": {"valence": {"O 2p": 1.0}, "conduction": {"O 2s": 0.201, "O 2p": 0.228, "Ta 6s": 0.034, "Ta 5d": 0.006, "Sb 5s": 0.513, "K 4s": 0.013}}, "gap_eV": {"r²SCAN": 1.502, "HSE06": 2.493, "dielectric-dependent hybrid": 3.122, "that hybrid with spin–orbit coupling": 3.131}, "structure_before_relaxing_A": {"symbols": ["O", "O", "O", "O", "O", "O", "O", "O", "O", "O", "O", "O", "Ta", "Sb", "Sb", "Sb", "K", "K", "K", "K"], "cell": [[5.616, 0.0, 0.0], [0.0, 5.616, 0.0], [0.0, 0.0, 7.942]], "positions": [[1.2636, 1.5444, -0.198556], [4.0716, 1.2636, 0.198556], [1.5444, 4.3524, -0.198556], [4.3524, 4.0716, 0.198556], [0.280792, 0.0, 1.9855], [2.527208, 2.808, 1.9855], [1.2636, 1.5444, 4.169556], [4.0716, 1.2636, 3.772444], [1.5444, 4.3524, 4.169556], [4.3524, 4.0716, 3.772444], [-0.280792, 0.0, 5.9565], [3.088792, 2.808, 5.9565], [0.0, 0.0, 0.0], [2.808, 2.808, 0.0], [0.0, 0.0, 3.971], [2.808, 2.808, 3.971], [2.808, 0.0, 1.9855], [0.0, 2.808, 1.9855], [2.808, 0.0, 5.9565], [0.0, 2.808, 5.9565]]}, "structure_after_relaxing_A": {"symbols": ["O", "O", "O", "O", "O", "O", "O", "O", "O", "O", "O", "O", "Ta", "Sb", "Sb", "Sb", "K", "K", "K", "K"], "cell": [[5.616, 0.0, 0.0], [0.0, 5.616, 0.0], [1.4e-05, -3e-06, 7.930695]], "positions": [[1.404524, 1.404463, 7.930686], [4.211556, 1.404534, 4.3e-05], [1.404458, 4.211463, 7.930652], [4.21149, 4.211534, 9e-06], [-1e-06, -2e-06, 1.986376], [2.807891, 2.808018, 1.986855], [1.404314, 1.404916, 3.965368], [4.2111, 1.404316, 3.965289], [1.404913, 4.211681, 3.965406], [4.211699, 4.211081, 3.965327], [5.616015, -1e-06, 5.944319], [2.808122, 2.807979, 5.94384], [0.0, 0.0, -0.0], [2.808, 2.808, -0.0], [7e-06, -1e-06, 3.965347], [2.808007, 2.807999, 3.965347], [2.807944, 2.3e-05, 1.992923], [-7.8e-05, 2.808039, 1.992935], [2.808069, -2.5e-05, 5.937772], [9.1e-05, 2.807959, 5.93776]]}}], "superlattice": {"thicknesses_A": {"Ca₀.₅Pb₀.₅TiO₃": 21.0, "KTa₀.₂₅Sb₀.₇₅O₃": 25.8}, "atoms_held": [1, 3, 6, 8, 11, 14, 17, 20, 23, 26, 29, 31, 34, 36, 39, 42, 45, 48, 51, 53, 56, 59, 63, 66, 70, 73, 76, 79, 82, 85, 89, 92, 95, 98, 102, 105, 108, 111, 115, 118], "structure_before_relaxing_A": {"symbols": ["O", "O", "O", "O", "O", "O", "O", "O", "O", "O", "O", "O", "O", "O", "O", "O", "O", "O", "O", "O", "O", "O", "O", "O", "O", "O", "O", "O", "O", "O", "O", "O", "O", "Ti", "Ti", "Ti", "Ti", "Ti", "Ti", "Ti", "Ti", "Ti", "Ti", "Ti", "Ca", "Ca", "Ca", "Pb", "Pb", "Pb", "Ca", "Ca", "Pb", "Pb", "Pb", "O", "O", "O", "O", "O", "O", "O", "O", "O", "O", "O", "O", "O", "O", "O", "O", "O", "O", "O", "O", "O", "O", "O", "O", "O", "O", "O", "O", "O", "O", "O", "O", "O", "O", "O", "O", "O", "O", "O", "Ta", "Ta", "Ta", "Sb", "Sb", "Sb", "Sb", "Sb", "Sb", "Sb", "Sb", "Sb", "Sb", "K", "K", "K", "K", "K", "K", "K", "K", "K", "K", "K", "K", "K"], "cell": [[5.616, 0.0, 0.0], [0.0, 5.616, 0.0], [4.6e-05, -1e-05, 46.743209]], "positions": [[1.36419, 1.443295, 46.545419], [1.364144, 1.443305, 7.427101], [1.364144, 1.443305, 15.051992], [4.108186, 1.298995, 7.913479], [4.108186, 1.298995, 15.53837], [1.50786, 4.316995, 46.454621], [1.507814, 4.317005, 7.336303], [1.507814, 4.317005, 14.961194], [4.251856, 4.172695, 7.822681], [4.251856, 4.172695, 15.447572], [0.373814, 5.570113, 1.906223], [0.373814, 5.570113, 9.531114], [0.373814, 5.570113, 17.156005], [2.527236, 2.938703, 1.906223], [2.527236, 2.938703, 9.531114], [2.527236, 2.938703, 17.156005], [1.364144, 1.443305, 4.010235], [1.364144, 1.443305, 11.635126], [1.364144, 1.443305, 19.260017], [4.108186, 1.298995, 3.523858], [4.108186, 1.298995, 11.148749], [4.108186, 1.298995, 18.77364], [1.507814, 4.317005, 4.101033], [1.507814, 4.317005, 11.725924], [1.507814, 4.317005, 19.350815], [4.251856, 4.172695, 3.614656], [4.251856, 4.172695, 11.239547], [4.251856, 4.172695, 18.864438], [5.242186, 0.045887, 5.718668], [5.242186, 0.045887, 13.343559], [3.088764, 2.677297, 5.718668], [3.088764, 2.677297, 13.343559], [3.088764, 2.677297, 20.96845], [-0.0, -0.0, 0.0], [5.616, -0.0, 7.624891], [5.616, -0.0, 15.249782], [2.808, 2.808, 7.624891], [2.808, 2.808, 15.249782], [5.616, -0.0, 3.812445], [5.616, -0.0, 11.437336], [5.616, -0.0, 19.062227], [2.808, 2.808, 3.812445], [2.808, 2.808, 11.437336], [2.808, 2.808, 19.062227], [2.819976, 5.498159, 1.906223], [2.819976, 5.498159, 9.531114], [2.819976, 5.498159, 17.156005], [5.540438, 2.752743, 1.906223], [5.540438, 2.752743, 9.531114], [5.540438, 2.752743, 17.156005], [2.796024, 0.117841, 5.718668], [2.796024, 0.117841, 13.343559], [0.075562, 2.863257, 5.718668], [0.075562, 2.863257, 13.343559], [0.075562, 2.863257, 20.96845], [1.404514, 1.404465, 22.951115], [1.404528, 1.404462, 30.88181], [1.404542, 1.404459, 38.812505], [4.21156, 1.404533, 22.951167], [4.211574, 1.40453, 30.881862], [4.211588, 1.404527, 38.812557], [4.211556, 1.404534, 4.3e-05], [1.404448, 4.211465, 22.951081], [1.404462, 4.211462, 30.881776], [1.404476, 4.211459, 38.812471], [4.211494, 4.211533, 22.951133], [4.211508, 4.21153, 30.881828], [4.211522, 4.211527, 38.812523], [4.21149, 4.211534, 9e-06], [5.616003, -3e-06, 24.9375], [5.616017, -6e-06, 32.868195], [5.616031, -9e-06, 40.79889], [2.807895, 2.808017, 24.937979], [2.807909, 2.808014, 32.868674], [2.807923, 2.808011, 40.799369], [1.404318, 1.404915, 26.916492], [1.404332, 1.404912, 34.847187], [1.404346, 1.404909, 42.777882], [4.211104, 1.404315, 26.916413], [4.211118, 1.404312, 34.847108], [4.211132, 1.404309, 42.777803], [1.404917, 4.21168, 26.91653], [1.404931, 4.211677, 34.847225], [1.404945, 4.211674, 42.77792], [4.211703, 4.21108, 26.916451], [4.211717, 4.211077, 34.847146], [4.211731, 4.211074, 42.777841], [5.616005, 1e-06, 20.964748], [5.616019, -2e-06, 28.895443], [5.616033, -5e-06, 36.826138], [4.7e-05, -8e-06, 44.756833], [2.808126, 2.807978, 28.894964], [2.80814, 2.807975, 36.825659], [2.808154, 2.807972, 44.756354], [5.616004, -1e-06, 22.951124], [5.616018, -4e-06, 30.881819], [5.616032, -7e-06, 38.812514], [2.808004, 2.807999, 22.951124], [2.808018, 2.807996, 30.881819], [2.808032, 2.807993, 38.812514], [2.808, 2.808, 0.0], [5.616011, -2e-06, 26.916471], [5.616025, -5e-06, 34.847166], [5.616039, -8e-06, 42.777861], [2.808011, 2.807998, 26.916471], [2.808025, 2.807995, 34.847166], [2.808039, 2.807992, 42.777861], [2.807948, 2.2e-05, 24.944047], [2.807962, 1.9e-05, 32.874742], [2.807976, 1.6e-05, 40.805437], [5.615926, 2.808038, 24.944059], [5.61594, 2.808035, 32.874754], [5.615954, 2.808032, 40.805449], [2.808059, 5.615977, 20.958201], [2.808073, 5.615974, 28.888896], [2.808087, 5.615971, 36.819591], [2.808101, 5.615968, 44.750286], [9.5e-05, 2.807958, 28.888884], [0.000109, 2.807955, 36.819579], [0.000123, 2.807952, 44.750274]]}, "structure_after_relaxing_A": {"symbols": ["O", "O", "O", "O", "O", "O", "O", "O", "O", "O", "O", "O", "O", "O", "O", "O", "O", "O", "O", "O", "O", "O", "O", "O", "O", "O", "O", "O", "O", "O", "O", "O", "O", "Ti", "Ti", "Ti", "Ti", "Ti", "Ti", "Ti", "Ti", "Ti", "Ti", "Ti", "Ca", "Ca", "Ca", "Pb", "Pb", "Pb", "Ca", "Ca", "Pb", "Pb", "Pb", "O", "O", "O", "O", "O", "O", "O", "O", "O", "O", "O", "O", "O", "O", "O", "O", "O", "O", "O", "O", "O", "O", "O", "O", "O", "O", "O", "O", "O", "O", "O", "O", "O", "O", "O", "O", "O", "O", "O", "Ta", "Ta", "Ta", "Sb", "Sb", "Sb", "Sb", "Sb", "Sb", "Sb", "Sb", "Sb", "Sb", "K", "K", "K", "K", "K", "K", "K", "K", "K", "K", "K", "K", "K"], "cell": [[5.616, 0.0, 0.0], [0.0, 5.616, 0.0], [4.6e-05, -1e-05, 46.743209]], "positions": [[1.441954, 1.34068, 46.659368], [1.364144, 1.443305, 7.427101], [1.364366, 1.487235, 15.047436], [4.108186, 1.298995, 7.913479], [4.086182, 1.230369, 15.524595], [1.353385, 4.160466, 46.69666], [1.507814, 4.317005, 7.336303], [1.58544, 4.337353, 15.003545], [4.251856, 4.172695, 7.822681], [4.317859, 4.140464, 15.4089], [0.255117, 5.551212, 1.893541], [0.373814, 5.570113, 9.531114], [0.330562, 5.653528, 17.137892], [2.585415, 2.673541, 1.908959], [2.527236, 2.938703, 9.531114], [2.654843, 2.919016, 17.148664], [1.380447, 1.346484, 4.021843], [1.364144, 1.443305, 11.635126], [1.433995, 1.432689, 19.117575], [4.119914, 1.274185, 3.624157], [4.108186, 1.298995, 11.148749], [4.24459, 1.485753, 18.931408], [1.478977, 4.220733, 4.024542], [1.507814, 4.317005, 11.725924], [1.382535, 4.207703, 19.141605], [4.186309, 4.165062, 3.618354], [4.251856, 4.172695, 11.239547], [4.202903, 4.307789, 18.889745], [5.250674, -0.042677, 5.728135], [5.242186, 0.045887, 13.343559], [3.072441, 2.679537, 5.719308], [3.088764, 2.677297, 13.343559], [2.943068, 2.810453, 21.029582], [0.057394, 0.063086, -0.076098], [5.616, 0.0, 7.624891], [5.472956, -0.034387, 15.257702], [2.808, 2.808, 7.624891], [2.697321, 2.798608, 15.227316], [5.582588, 0.166056, 3.801463], [5.616, 0.0, 11.437336], [5.628088, -0.167355, 19.027215], [2.824874, 2.934148, 3.836672], [2.808, 2.808, 11.437336], [2.742033, 2.698342, 19.049525], [2.771855, 5.770649, 1.910178], [2.819976, 5.498159, 9.531114], [2.7181, 5.409638, 17.141658], [5.595017, 3.017377, 1.877566], [5.540438, 2.752743, 9.531114], [5.497548, 2.635255, 17.157549], [2.803537, 0.18346, 5.713551], [2.796024, 0.117841, 13.343559], [0.071879, 2.965223, 5.726374], [0.075562, 2.863257, 13.343559], [-0.067664, 2.619994, 20.840623], [1.405506, 1.416171, 22.946905], [1.404528, 1.404462, 30.88181], [1.406055, 1.403312, 38.803164], [4.23415, 1.415894, 23.018134], [4.211574, 1.40453, 30.881862], [4.213048, 1.40324, 38.815488], [4.202486, 1.389462, 0.129858], [1.411908, 4.209508, 22.949696], [1.404462, 4.211462, 30.881776], [1.405997, 4.21022, 38.804782], [4.224695, 4.21165, 23.018157], [4.211508, 4.21153, 30.881828], [4.212996, 4.210407, 38.817111], [4.128556, 4.251936, 0.216352], [5.647732, -0.000513, 24.975084], [5.616017, -6e-06, 32.868195], [5.639203, 5.616636, 40.799208], [2.786467, 2.813002, 24.962601], [2.807909, 2.808014, 32.868674], [2.785569, 2.802246, 40.787668], [1.411128, 1.406354, 26.947273], [1.404332, 1.404912, 34.847187], [1.410665, 1.405211, 42.808988], [4.214192, 1.406132, 26.925662], [4.211118, 1.404312, 34.847108], [4.213839, 1.401985, 42.742359], [1.410926, 4.210954, 26.948834], [1.404931, 4.211677, 34.847225], [1.413278, 4.207405, 42.799208], [4.21468, 4.210895, 26.926875], [4.211717, 4.211077, 34.847146], [4.216994, 4.204722, 42.734744], [5.560375, 0.070421, 21.028373], [5.613272, 0.000733, 28.904583], [5.616033, -5e-06, 36.826138], [-0.06115, -0.011451, 44.756039], [2.817903, 2.808015, 28.907006], [2.80814, 2.807975, 36.825659], [2.898253, 2.814208, 44.735263], [5.618575, -0.026563, 22.981367], [5.616018, -4e-06, 30.881819], [5.620276, -0.00078, 38.812895], [2.816438, 2.80179, 22.988021], [2.808018, 2.807996, 30.881819], [2.80925, 2.806735, 38.806039], [2.801132, 2.817039, -0.049784], [5.622369, 0.000242, 26.936059], [5.616025, -5e-06, 34.847166], [5.617913, -0.002956, 42.78135], [2.811228, 2.809083, 26.938352], [2.808025, 2.807995, 34.847166], [2.816935, 2.804908, 42.756059], [2.813231, 0.002795, 24.976476], [2.807962, 1.9e-05, 32.874742], [2.810138, -0.002352, 40.799946], [5.62266, 2.800673, 24.980457], [5.61594, 2.808035, 32.874754], [5.61995, 2.805968, 40.799285], [2.81685, 5.578964, 20.95588], [2.811342, 5.616509, 28.900557], [2.808087, 5.615971, 36.819591], [2.826133, 5.60586, 44.750921], [0.002001, 2.808108, 28.900507], [0.000109, 2.807955, 36.819579], [0.004244, 2.815932, 44.745489]]}}, "run_times": ["r²SCAN relaxation of a strained layer in the DFT code, 4 runs (20 atoms): 28 to 80 s each on 16 vCPUs (AMD EPYC, Intel Xeon).", "r²SCAN bands and permittivity of a strained layer in the DFT code, 2 runs (20 atoms): 83 to 150 s each on 16 vCPUs (AMD EPYC, Intel Xeon).", "r²SCAN, HSE06, dielectric-dependent hybrid and spin–orbit levels of a strained layer in the DFT code, 2 runs (20 atoms): 124 to 179 s each on 16 vCPUs (AMD EPYC, Intel Xeon).", "r²SCAN relaxation of the superlattice (120 atoms): 437 s on 16 vCPUs (Intel Xeon)."]}